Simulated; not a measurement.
{"formula": "Cu10Hg3Zn2Sn5S20", "space_group": "C2", "property": "orbital make-up of the electronic states", "method": {"name": "r²SCAN, with Löwdin's projections of the states", "program": "our DFT code", "known_error": "In our tests on 61 crystals, our DFT code and VASP agreed within 0.05 eV on a centre and 1 point on a share nine times in ten, but another choice of orbitals often changes a share by 10 to 60% of itself, and typically moves a centre by 0.1 eV, or by 0.3 for an early metal's d and 0.7 for a metal's p."}, "notes": ["Our DFT code projects the states on free atoms' orbitals, made orthogonal by Löwdin's method, and our own script averages over energy, so counts and shares are approximate.", "A shell's centre is the mean energy of the middle 80% of its filled states, over all its element's atoms, and its marks are the means around their 10% and 90% points. Its count includes its share of the bonds, so a formally empty shell has one too.", "In our tests against measurement (in arXiv:1505.05245 and arXiv:2007.11150), r²SCAN put the d states of Zn and Cd 1.6 to 3.2 eV too high.", "Energies are from the valence-band top, and states are counted down to −12 eV, or −17 for Hg 5d, Zn 3d, Sn 5s, Sn 5p and S 3p. A shell may have gaps between its marks, so its centre is a mean and needn't be a level. Weight in a distant band can pull a mark far out, and the centre too.", "The shares of the highest filled and the lowest empty state are means over any states that are degenerate with them. Those within 0.3 eV can differ, since a flatter band nearby can outweigh that state.", "These states are calculated without spin–orbit coupling, which would split Hg 5d and Sn 5p.", "The remaining notes are on the crystal's structure and ground state.", "r²SCAN puts Cu's and Ag's filled d levels too high, so such a compound's gap is typically 0.6 to 1.1 eV too narrow, and can close."], "caution": "Some of these results are doubtful; see the notes after them.", "structure": {"cell": {"a": 12.218, "b": 5.508, "c": 24.617, "beta": 90.49}, "sites": [["Cu", "4c", -0.0058, 0, 0.2557], ["Cu", "4c", 0.105, 0.5008, 0.6449], ["Cu", "4c", 0.0957, 0.5053, 0.1529], ["Cu", "4c", 0.1979, 0.0042, 0.0504], ["Cu", "4c", 0.202, -0.0039, 0.5485], ["Hg", "2a", 0, 0.5002, 0], ["Hg", "4c", 0.2081, 0.5016, 0.7958], ["Zn", "4c", 0.0949, -0.0017, 0.4031], ["Sn", "2b", 0, 0.4981, 0.5], ["Sn", "4c", 0.1031, 0.0024, 0.8974], ["Sn", "4c", 0.1915, 0.5002, 0.3067], ["S", "4c", 0.0408, 0.7631, 0.8196], ["S", "4c", 0.0352, 0.7576, 0.3295], ["S", "4c", 0.0581, 0.2393, 0.5754], ["S", "4c", 0.0584, 0.2447, 0.0822], ["S", "4c", 0.1274, 0.2681, 0.2284], ["S", "4c", 0.1469, 0.2398, 0.7151], ["S", "4c", 0.1564, 0.7521, 0.4755], ["S", "4c", 0.1652, 0.7648, 0.9755], ["S", "4c", 0.2351, 0.7461, 0.1217], ["S", "4c", 0.2512, 0.7362, 0.6183]], "relaxed_in": "r²SCAN", "starting_structure": "a calculated one from the Materials Project"}, "values": {"filled_shells": {"Cu 3d": {"electrons_per_atom": 9.7, "centre_eV": -1.87, "lower_mark_eV": -3.9, "upper_mark_eV": -0.8}, "Hg 5d": {"electrons_per_atom": 10.0, "centre_eV": -7.36, "lower_mark_eV": -7.8, "upper_mark_eV": -5.5}, "Zn 3d": {"electrons_per_atom": 10.0, "centre_eV": -7.4, "lower_mark_eV": -7.6, "upper_mark_eV": -6.6}, "Sn 5s": {"electrons_per_atom": 1.2, "centre_eV": -9.15, "lower_mark_eV": -14.7, "upper_mark_eV": -4.3}, "Sn 5p": {"electrons_per_atom": 2.0, "centre_eV": null, "lower_mark_eV": null, "upper_mark_eV": -2.1}, "S 3p": {"electrons_per_atom": 4.8, "centre_eV": -4.1, "lower_mark_eV": -6.8, "upper_mark_eV": -1.1}}, "shares_within_0.3_eV_of_the_valence_band_top_percent": {"Cu 3d": 50, "S 3p": 45, "Hg 5d": 1, "Sn 5p": 1, "the rest": 3}, "shares_within_0.3_eV_of_the_conduction_band_bottom_percent": {"S 3p": 33, "Sn 5s": 14, "Cu 3d": 12, "the rest": 41}, "shares_of_the_highest_filled_state_percent": {"S 3p": 48, "Cu 3d": 46, "Hg 5d": 1, "the rest": 3}, "shares_of_the_lowest_empty_state_percent": {"S 3p": 22, "Sn 5s": 17, "Cu 3d": 6, "the rest": 55}}, "ground_state": {"method": "r²SCAN", "program": "our DFT code", "energy_above_hull_meV_per_atom": 8, "magnetic_order": "none"}, "notes_on_the_results": {"notes": ["Part of Sn 5p lies far down, among the s bands, which pull its lower mark down to −14.0 eV, and can pull its centre too, which comes out at −6.72 eV, so neither is given as a value.", "At the conduction-band bottom the band is so light that few k-points lie near it, so the shares within 0.3 eV of it may be off by 10 points.", "The rest of the states lies in shells that aren't named, such as most elements' outer s, or in no orbital, as between the atoms. At the conduction-band bottom it is so large that the named shells are a poor description. Most metals' empty p shells aren't projected on, so their neighbours' counts and shares take in part of that weight.", "The remaining notes are on the crystal's structure and ground state.", "The ground state's band edges weren't searched for again with spin–orbit coupling, so its gap with that may be too wide."]}, "run_times": {"this_property": ["Our DFT code, r²SCAN single point with density of states (40 atoms, 108 k-points, 363-point k-mesh for the density of states): 11 min on 16 vCPUs (AMD EPYC)."]}}